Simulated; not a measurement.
{"formula": "Pb2PdBr6", "space_group": "P2_1/c", "property": "surface energy and band edges", "of": {"face": "(1 1 1)", "termination": "Br, with Br at 0.14 Å and Br at 0.33 Å beneath it as cut"}, "method": {"name": "r²SCAN+rVV10 on a slab, with HSE06 for the band edges that are marked so", "program": "dft", "known_error": "In our tests on ten faces, ionisation energies were on average 0.4 eV off in HSE06 and 0.8 in r²SCAN, and up to 1.1 and 1.7 too low (MgO), and seven faces' affinities 0.3 and 0.4 eV off on average, and up to 0.9 and 1.2; the surface energy is untested."}, "notes": ["The band edges are the crystal's own, and leave out the face's states in the gap.", "The cut breaks 5.2 Pb–Br (3.10 to 3.24 Å) bonds per nm², besides 1.7 Pb–Br (3.53 Å) and 1.7 Pd–Br (3.19 Å) contacts, for the two new faces together.", "The slab is bare and stoichiometric. A learned potential (PET-OMat) chose its cut and starting positions, from which r²SCAN+rVV10 relaxed it, with its middle held. A reconstruction may have been missed.", "The remaining notes are on the crystal's structure and ground state.", "In our tests on compounds of Rh, Ir, Pd, Pt or Au with oxygen or a halogen, the gap in r²SCAN+rVV10 was typically 30 to 50% narrower than HSE06's, which may itself be too wide."], "structure": {"cell": {"a": 9.493, "b": 6.612, "c": 8.338, "beta": 90.5}, "sites": [["Pb", "4e", 0.2771, 0.0459, 0.6174], ["Pd", "2a", 0, 0, 0], ["Br", "4e", 0.0537, 0.193, 0.3453], ["Br", "4e", 0.2452, 0.6156, 0.4737], ["Br", "4e", 0.4418, 0.1466, 0.327]], "relaxed_in": "r²SCAN+rVV10", "starting_structure": "a calculated one from the Materials Project", "slab": {"atoms": 90, "thickness_A": 22.7, "surface_cell": {"a": 10.64, "b": 11.57, "gamma": 69.5}}}, "values": {"surface_energy_J_per_m2": 0.23, "ionisation_energy_eV": 6.6, "electron_affinity_eV": 5.26, "ionisation_energy_hse06_eV": 7.24, "electron_affinity_hse06_eV": 4.84, "gap_at_face_eV": 1.19, "filled_surface_states_above_valence_top_eV": 0.16, "tensile_surface_stress_averaged_over_directions_N_per_m": 0.4, "outer_atoms_move_out_from_slab_middle_A": {"Br": 0.0}}, "ground_state": {"method": "r²SCAN+rVV10", "program": "dft", "energy_above_hull_meV_per_atom": 1, "magnetic_order": "none"}, "notes_on_the_results": {"notes": ["The values leave out spin–orbit coupling, which takes the crystal's gap from 1.34 to 1.31 eV, and can move both band edges."]}, "run_times": {"this_property": ["The learned potential PET-OMat, first guess at the structure, which DFT may not use (18 atoms): 11 s on 4 vCPUs (Intel Xeon).", "The learned potential PET-OMat, screening and relaxations of candidate slabs, 3 runs (at most 128 atoms): from 69 s (1 face) to 4.8 min (17 faces) on 16 vCPUs, summing to 7.2 min.", "r²SCAN+rVV10 relaxation in a fixed cell, 7 runs (cell with vacuum): from 29 s (36 atoms, 6 k-points, 7 steps) to 1.7 min (90 atoms, 4 k-points, 6 steps) on 16 vCPUs (AMD EPYC), summing to 5.5 min.", "r²SCAN+rVV10 single point, 9 runs (cell with vacuum): from 11 s (36 atoms, 4 k-points) to 48 s (90 atoms, 4 k-points) on 16 vCPUs (AMD EPYC), summing to 4.1 min.", "r²SCAN+rVV10 single point, 4 runs: from 19 s (18 atoms, 36 k-points) to 49 s (36 atoms, 4 k-points, cell with vacuum) on 4 vCPUs (AMD EPYC), summing to 1.8 min.", "r²SCAN+rVV10 single point with band energies, 4 runs: from 6 s (18 atoms, 36 k-points, bands at 1 k-point) to 1.8 min (90 atoms, 4 k-points, bands at 14 k-points, cell with vacuum) on 16 vCPUs (AMD EPYC), summing to 4.0 min.", "r²SCAN+rVV10 single point with band energies (18 atoms, 18 k-points, bands at 1 k-point): 18 s on 4 vCPUs (AMD EPYC).", "HSE06 single point with band energies (18 atoms, 36 k-points, bands at 7 k-points): 43 s on 32 vCPUs (Intel Xeon).", "HSE06 single point, 3 runs (4 k-points, cell with vacuum): from 47 s (36 atoms) to 2.7 min (54 atoms) on 16 vCPUs (AMD EPYC), summing to 4.4 min.", "Together these used 7.2 vCPU-hours.", "These runs were for 4 cuts of its faces together."]}}